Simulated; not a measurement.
{"formula": "Ba2NiCuN", "space_group": "P4/mmm", "property": "electric field gradients and quadrupole couplings", "method": {"name": "r²SCAN", "program": "our DFT code", "known_error": "In our tests on 74 crystals, 83 quadrupole couplings of various elements lay typically 10% from the measured ones, and within 25% four times in five, though small ones can be far off."}, "notes": ["The gradients are for atoms at rest. Vzz is the tensor's principal value of largest size. A coupling is the size of eQVzz/h, for the isotope's tabulated quadrupole moment Q (Stone, IAEA, INDC(NDS)-0833, 2021).", "The gradient at Ni is less sure than the known error says. In our repeats of gradients over 0.3 × 10²¹ V/m² that passed our other checks, our DFT code's and VASP's sizes differed by over a quarter at 17 of 48 sites of Ni and 12 of 44 of Ir, against 4% of all others."], "caution": "Some of these results are doubtful; see the notes after them.", "structure": {"cell": {"a": 5.708, "c": 3.551}, "sites": [["Ba", "2e", 0, 0.5, 0.5], ["Ni", "1a", 0, 0, 0], ["Cu", "1c", 0.5, 0.5, 0], ["N", "1b", 0, 0, 0.5]], "relaxed_in": "r²SCAN", "starting_structure": "a calculated one from the Alexandria database"}, "values": {"sites": {"Ba": {"Vzz_1e21_V_per_m2": -26.4, "asymmetry": 0.51, "isotope": "137Ba", "quadrupole_coupling_size_MHz": 150, "highest_NQR_line_MHz": 78.3}, "Ni": {"Vzz_1e21_V_per_m2": -2.8, "asymmetry": 0.0, "isotope": "61Ni", "quadrupole_coupling_size_MHz": 11.0, "highest_NQR_line_MHz": 5.48}, "Cu": {"Vzz_1e21_V_per_m2": -1.99, "asymmetry": 0.0, "Vzz_axis": "along c (towards a neighbouring Cu)", "isotope": "63Cu", "quadrupole_coupling_size_MHz": 10.6, "highest_NQR_line_MHz": 5.28}, "N": {"Vzz_1e21_V_per_m2": -2.2, "asymmetry": 0.0, "isotope": "14N", "quadrupole_coupling_size_MHz": 1.09, "highest_NQR_line_MHz": 0.814}}}, "ground_state": {"method": "r²SCAN", "program": "our DFT code", "energy_above_hull_meV_per_atom": 72, "magnetic_order": "none"}, "notes_on_the_results": {"notes": ["By Löwdin's projections, Cu's d orbitals hold 9.81 electrons, and dxy + dx²−y² − (dxz + dyz)/2 − dz² is 0.00, with z along the axis of Vzz. These counts move charge from anions to cations, so they compare only between sites with like neighbours, and to about 0.03 electron. A positive imbalance makes Vzz more positive, but uneven p orbitals, which aren't counted, often outweigh it.", "At Ba, Ni and N, a coarser mesh of k-points may change the gradient by up to a quarter, or by 0.04 × 10²¹ V/m² where it is small."]}, "run_times": {"this_property": ["Our DFT code, r²SCAN single point with electric field gradients, 2 runs (5 atoms): 27 s (1,536 k-points) and 51 s (3,200 k-points) on 4 vCPUs (AMD EPYC).", "Our DFT code, r²SCAN single point (5 atoms, 720 k-points): 20 s on 4 vCPUs (AMD EPYC).", "Together these used 6.5 vCPU-minutes."]}}